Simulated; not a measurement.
{"formula": "Mn2BrCl4", "space_group": "Fdd2", "property": "plasma frequency and Fermi velocity", "method": {"name": "r²SCAN+U+rVV10 (U = 1.7 eV on Mn)", "program": "The DFT code and BoltzTraP2 26.3.1", "known_error": "In our tests on 28 metals, its plasma frequencies missed the measured ones by 13% in the median and were mostly too high, most of all in the magnets Fe and FeSn, at 1.7 and 2.6 times the measured."}, "notes": ["BoltzTraP2 interpolated the bands from 3608 irreducible k-points. The sums over the Fermi surface are at 300 K, without spin–orbit coupling. The plasma frequency is Drude's, unscreened. All electrons are taken to have one mean free path λ, which isn't calculated. Correlations that make electrons heavier are left out.", "These figures depend on the U, and this method can leave a real Mott insulator metallic.", "These are the figures of the magnetic order that is given, and can change much with that order.", "The remaining notes are on the crystal's structure and ground state.", "r²SCAN+U+rVV10 can choose the wrong magnetic order, or give one to a crystal that really has none."], "caution": "Some of these results are doubtful; see the notes after them.", "structure": {"cell": {"a": 12.386, "b": 16.221, "c": 6.694}, "sites": [["Mn", "16b", 0.1292, 0.0782, 0], ["Br", "8a", 0, 0, 0.2214], ["Cl", "16b", 0.0417, 0.104, 0.6814], ["Cl", "16b", 0.0415, 0.2, 0.139]], "relaxed_in": "r²SCAN+U+rVV10 (U = 1.7 eV on Mn)", "starting_structure": "a calculated one from the Alexandria database"}, "values": {"plasma_frequency_eV": 0.93, "rms_fermi_velocity_1e5_m_per_s": 2.28, "resistivity_times_mean_free_path_1e-16_ohm_m2": 136, "lowest_plasma_frequency_eV": 0.41, "highest_plasma_frequency_eV": 1.46, "resistivity_times_mean_free_path_along_best_axis_1e-16_ohm_m2": 58.5, "resistivity_times_mean_free_path_along_worst_axis_1e-16_ohm_m2": 469}, "ground_state": {"method": "r²SCAN+U+rVV10", "program": "dft", "energy_above_hull_meV_per_atom": 126, "magnetic_order": "antiferromagnetic"}, "notes_on_the_results": {"notes": ["The plasma frequency is 1.46 eV along b, 0.56 along c and 0.41 along a, with a root mean square of 0.93. On their own k-mesh, these sums have 0.15 states per eV and atom at the Fermi level.", "The resistivity times λ is 58.5 × 10⁻¹⁶ Ω m² along b, 351 along c and 469 along a, with a harmonic mean of 136.", "In this method it has few carriers, whose number rests on a slight overlap of the bands, so these figures are only rough.", "The remaining notes are on the crystal's structure and ground state.", "The crystal comes out as a metal with its U, which suits insulators: a U favours moments, and an order of charges or orbitals that would open a gap can be missed."]}, "run_times": {"this_property": ["r²SCAN+U+rVV10 single point with band energies, 17 runs (14 atoms, 256 k-points, spin-polarised): from 45 s (bands at 320 k-points) to 3.3 min (bands at 478 k-points) on 16 vCPUs, summing to 35 min.", "BoltzTraP2, band interpolation and Boltzmann transport, 4 runs (14 atoms, 4 bands): from 2 s (528 irreducible k-points) to 7 s (1,436 irreducible k-points) on 4 vCPUs, summing to 15 s.", "BoltzTraP2, band interpolation and Boltzmann transport (14 atoms, 4 bands, 3,608 irreducible k-points): 25 s on 32 vCPUs (AMD EPYC).", "Together these used 9.5 vCPU-hours."]}}